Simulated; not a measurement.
{"formula": "Cs2MoSCl5", "space_group": "I4mm", "property": "relaxed structure and formation energy", "method": {"name": "r²SCAN+U+rVV10 (U = 2.7 eV on Mo)", "program": "dft", "known_error": "On oxides and halides with a U in our tests, it missed measured formation enthalpies by 0.03 eV per atom and volumes by 2% on average. Its competing phases and elements may have used any of our builds. Put on one zero, their energies agreed within 0.13 meV per atom in nine of ten, but about one magnetic run in fifty ended in another state."}, "notes": ["A learned potential took the relaxation's first steps, and DFT finished it. No distortion of lower symmetry was looked for, except any that an order of spins or orbitals brings, so the crystal may be unstable against one.", "The hull is built from a list of measured and predicted phases of these elements, in the same method. Most of those were relaxed by a learned potential and then loosely by DFT, which in a few left the potential's cell as it was.", "The energies of the metals with a U, and of O₂, F₂ and Cl₂, each have a shift that is fitted to measured formation enthalpies.", "A label such as Cl1 counts that element's sites, in the structure's order.", "The formation energy is relative to bcc Cs, Mo's fitted energy, orthorhombic S₈ and Cl₂'s fitted energy.", "Our list of phases has no other structure of this formula, so none was compared.", "Its gap is called direct or indirect in the zone of the magnetic cell, which is twice as large as the crystal's primitive cell and folds its bands.", "r²SCAN+U+rVV10 can choose the wrong magnetic order, or give one to a crystal that really has none."], "caution": "Some of these results are doubtful; see the notes after them.", "structure": {"cell": {"a": 7.353, "c": 9.721}, "sites": [["Cs", "4b", 0, 0.5, 0], ["Mo", "2a", 0, 0, 0.2266], ["S", "2a", 0, 0, 0.0054], ["Cl", "2a", 0, 0, 0.4844], ["Cl", "8c", 0.2326, 0.2326, 0.25]], "relaxed_in": "r²SCAN+U+rVV10 (U = 2.7 eV on Mo)", "before_relaxation": {"source": "a calculated one from the Alexandria database", "space_group": "I4mm", "cell": {"a": 7.623, "c": 10.215}, "sites": [["Cs", "4b", 0, 0.5, 0], ["Mo", "2a", 0, 0, 0.2254], ["S", "2a", 0, 0, 0.0151], ["Cl", "2a", 0, 0, 0.4741], ["Cl", "8c", 0.2241, 0.2241, 0.2498]]}}, "values": {"formation_energy_eV_per_atom": -1.55, "energy_above_hull_meV_per_atom": 121, "band_gap_eV": 1.64, "gap_is_direct": true, "least_direct_gap_eV": 1.64, "density_g_per_cm3": 3.61, "volume_Å3_per_atom": 29.19, "magnetic_order": "antiferromagnetic", "kind_of_order_is_decided_in_this_method": false, "net_moment_μB_per_formula_unit": 0.0, "dimensions_of_bonding": 3, "is_polar": true, "nearest_neighbours_Å": {"Mo–S": 2.15, "Mo–Cl": 2.43, "Cs–Cl": 3.56}, "neighbours": {"Cs": "10 Cl (8 at 3.56 and 2 at 3.68 Å) and 2 S at 3.68 Å [CsCl₁₀S₂ cuboctahedron]", "Mo": "1 S at 2.15 Å and 5 Cl (4 at 2.43 and 1 at 2.51 Å) [MoSCl₅ octahedron, angles 85 to 95°]", "S": "1 Mo at 2.15 Å and 4 Cs at 3.68 Å", "Cl1": "1 Mo at 2.51 Å and 4 Cs at 3.68 Å", "Cl2": "1 Mo at 2.43 Å and 4 Cs at 3.56 Å"}, "lowest_mixture_of_other_formulas": [{"formula": "Cs3Mo2Cl9", "space_group": "P6_3/mmc", "share_of_atoms": 0.778, "formation_energy_eV_per_atom": -1.822, "structure_is_from": "the Materials Project"}, {"formula": "CsCl", "space_group": "Pm-3m", "share_of_atoms": 0.111, "formation_energy_eV_per_atom": -2.285, "structure_is_from": "the Materials Project"}, {"formula": "S", "share_of_atoms": 0.111}], "energy_above_that_mixture_meV_per_atom": 121}, "notes_on_the_results": {"notes": ["The magnetic order is undecided, since the lowest states are too close to rank with confidence.", "The gap depends on the order: in r²SCAN+U+rVV10 and on the same k-points, another state, with a net moment of 1.0 μB per formula unit, has a gap that is 0.16 eV narrower.", "Occupations of the d shells' natural orbitals, out of 1 for each spin, with U = 2.7 eV on Mo: Mo, majority 0.99, 0.55, 0.54, 0.52, 0.41 and minority 0.46, 0.38, 0.26 × 2, 0.15.", "The electrons with a U may settle in several states, and this is the lowest that a search found in this cell.", "The gap in r²SCAN+U+rVV10 may be too narrow, but a U on Mo or W can also open a gap in a crystal that is really a metal."]}, "run_times": {"relaxation_and_ground_state": ["The learned potential PET-MAD, first guess at the structure, which DFT may not use (9 atoms): 7 s on 4 vCPUs (AMD EPYC).", "r²SCAN+U+rVV10 single point, 13 runs: from 6 s (9 atoms, 3×3×3 k-mesh, light settings) to 37 s (9 atoms, 144 k-points, spin-polarised) on 4 vCPUs, summing to 4.2 min.", "r²SCAN+U+rVV10 single point, 2 runs (spin-polarised): 31 s (36 atoms, 16 k-points, light settings) and 35 s (18 atoms, 72 k-points) on 16 vCPUs (Intel Xeon).", "r²SCAN+U+rVV10 search for the lowest filling of the orbitals, 2 runs (spin-polarised, light settings): 26 s (9 atoms, 2×2×2 k-mesh) and 26 s (18 atoms, 4 k-points) on 4 vCPUs (Intel Xeon).", "r²SCAN+U+rVV10 relaxation (9 atoms, 45 k-points, spin-polarised, 6 steps): 10 s on 16 vCPUs (Intel Xeon).", "r²SCAN+U+rVV10 single point with band energies, 2 runs (18 atoms, 72 k-points, spin-polarised): 35 s (bands at 13 k-points) and 52 s (bands at 43 k-points) on 16 vCPUs (Intel Xeon).", "Together these used 64 vCPU-minutes."]}}